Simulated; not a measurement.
{"what": "The passage of one Rh atom through graphene with a six-atom hole (one ring) whose 6 rim atoms are replaced by O.", "series": ["Metals through graphene with a six-atom hole (one ring) whose 6 rim atoms are replaced by O (the metal changes)", "Rh through openings in graphene (the opening changes)"], "method": "Plane-wave PAW DFT in our DFT code, with a smooth cutoff about 540 eV, Gaussian smearing of 0.05 eV, a dipole correction and a search for lower electronic states at each minimum and top. Structures, and every value that names no other method, are from r²SCAN+rVV10 on a shifted 2×2 k-mesh, at its own lattice constant. The values of HSE06+rVV10, rev-vdW-DF2, RPBE are single points at those structures, and not their own minima or saddles. HSE06's rVV10 has our DFT code's own fitted damping. RPBE has no dispersion. Each value under energies includes the change that r²SCAN+rVV10 gave on a shifted 4×4 k-mesh. The periodic cell is neutral, with one guest, and the sheet free-standing, with no substrate, metal film or field. Energies are static, with no zero-point or thermal terms, and with collinear spin and no spin–orbit coupling.", "search": "The learned potential PET-MAD-S 1.6 proposed the structures: it dropped the atom on up to ten spots of each face (or of one, where they're alike) and put it at 16 random places in the sheet, all within 3.4 Å of the defect's middle, and relaxed 5 ways through, of which 1 had its minima relaxed in DFT. The minima and tops given here were then relaxed in r²SCAN+rVV10, with every atom free and the cell fixed, the tops by a climbing elastic band. The atom was also dropped into the widest channel in r²SCAN+rVV10 itself. The path is the lowest over all those hops, which may be joined through copies by symmetry. Hops that looked far lower than the highest weren't climbed. No path was tried on which the atom stays behind in place of one of the sheet's, so a lower route may exist. The hops include a band down the opening's middle, which r²SCAN+rVV10 climbed with no proposal.", "lab_check": "The barriers are unchecked, as we found no measured one for a metal's passage through a known opening. Against related measurements, mostly on supported sheets or bulk crystals, r²SCAN+rVV10 missed two of our marks. Taking a top under the free atom's energy plus 0.3 eV as passable, it gave 4 of 5 reported outcomes (3 of them inferred with DFT's help), but not the only one that was blocked, Au at bilayer silica. For K on graphene it gave a binding 46% (0.46 eV) stronger, and a height just over 7% lower, than those on graphite, against marks of 25% and 7%. It met our marks on 6 bond lengths in graphene's holes (1.2% off on average; 4 are EXAFS fits of N-doped carbon powders) and on adatoms' sites and magnetism (5 of 6 right, but not Co's site).", "known_errors": "The search can miss a lower path or minimum. A second one, with other random starts and twice the effort, moved 5 of 58 random cases' barriers by over 0.1 eV: one down by 0.4 eV (53%), and four up by 8 to 14%. Another learned potential led DFT to a barrier over 0.1 eV lower in 2 of 27 (by 4 to 5%), and to such a deeper minimum in 1 of 28 (by 7% of its binding). Cells about twice as large moved 10 barriers by 0.05 eV on average (1.5% of their mean, but 45% of the smallest), and their binding energies by up to 7%, though the cases that depend most on the k-mesh weren't among them. In 4 cases VASP, on the same structures, differed by up to 0.02 eV in the barrier (at most 8%) and up to 0.13 eV in the binding energy (29% of that one).", "definitions": "A minimum counts if the guest has pulled none of the sheet's atoms from its place and lies within 4.2 Å of the defect's axis, or else only where no other was found. A landing is the lowest such one that an atom dropped from that side relaxed into, which can lie within the sheet, or at which the proposed paths stopped at over 0.5 Å from the middle on that side, if the way from there has the same top. A barrier is the path's top over that landing, so it leaves out the energy to get away again afterwards. The binding energy is the free atom's and the empty sheet's, less that of the deepest minimum that counts, which needn't lie on the path. A height is over the sheet's middle plane, as that lies about the atom. The solid metal is fcc Rh.", "empty_sheet": {"cell": "C60O6", "unstrained_lattice_constant_A": 2.455, "faces_are_alike": true, "widest_straight_channel_radius_to_the_nuclei_A": 2.83, "buckling_A": 0.0, "cell_moment_muB": {"r²SCAN+rVV10": 0.0, "HSE06+rVV10": 0.0, "rev-vdW-DF2": 0.0, "RPBE": 0.0}, "work_function_of_the_upper_face_eV": 4.06, "about": "This is the lowest form that was found from starts near the plain cut. One whose atoms have hopped to other sites could be lower.", "largest_move_as_the_opening_relaxed_A": 0.04}, "free_atom_moment_muB": {"r²SCAN+rVV10": 3.0, "HSE06+rVV10": 3.0, "rev-vdW-DF2": 3.0, "RPBE": 3.0}, "energies": {"barrier_from_above_eV": {"r²SCAN+rVV10": 1.55, "HSE06+rVV10": 1.55, "rev-vdW-DF2": 1.7, "RPBE": 1.63}, "binding_energy_eV": {"r²SCAN+rVV10": 1.82, "HSE06+rVV10": 1.65, "rev-vdW-DF2": 2.2, "RPBE": 1.47}, "top_over_the_free_atom_eV": {"r²SCAN+rVV10": -0.28, "HSE06+rVV10": -0.1, "rev-vdW-DF2": -0.49, "RPBE": 0.16}, "deepest_minimum_over_the_solid_metal_eV": {"r²SCAN+rVV10": 3.97}, "top_over_the_solid_metal_eV": {"r²SCAN+rVV10": 5.51}, "deepest_minimum_over_an_adatom_on_the_perfect_sheet_eV": {"r²SCAN+rVV10": -0.43, "HSE06+rVV10": -0.38, "rev-vdW-DF2": -0.43, "RPBE": -0.56}, "top_over_an_adatom_on_the_perfect_sheet_eV": {"r²SCAN+rVV10": 1.11, "HSE06+rVV10": 1.17, "rev-vdW-DF2": 1.28, "RPBE": 1.07}}, "agreement": {"barrier_from_above": "The 4 functionals span 0.15 eV (10% of r²SCAN+rVV10's value), and agree on the sign.", "binding_energy": "The 4 functionals span 0.73 eV (40% of r²SCAN+rVV10's value), and agree on the sign.", "top_over_the_free_atom": "The 4 functionals span 0.65 eV (232% of r²SCAN+rVV10's value), and differ in sign."}, "rates": {"about": "log₁₀ of the passages a second of an atom at the upper landing, by Arrhenius's law with an assumed, and not calculated, attempt frequency of 10¹³ per second. It leaves out getting away on the far side, and the atom's leaving by easier ways.", "at_100_C": {"r²SCAN+rVV10": -7.9, "HSE06+rVV10": -7.9, "rev-vdW-DF2": -10.0, "RPBE": -9.0, "spread_in_decades": 2.0}, "at_400_C": {"r²SCAN+rVV10": 1.4, "HSE06+rVV10": 1.4, "rev-vdW-DF2": 0.3, "RPBE": 0.8, "spread_in_decades": 1.1}}, "landing_from_above": {"height_A": 2.0, "nearest_neighbours_A": {"C": [2.02, 2.02]}, "guest_hirshfeld_moment_muB": 0.81, "guest_bader_charge_e": 0.21, "largest_move_of_a_sheet_atom_A": 0.22, "cell_moment_muB": {"r²SCAN+rVV10": 1.0, "HSE06+rVV10": 1.0, "rev-vdW-DF2": 1.0, "RPBE": 1.0}, "work_function_of_the_upper_face_eV": 3.9}, "top_of_the_path": {"height_A": 1.7, "nearest_neighbours_A": {"O": [2.35, 2.35], "C": [2.64, 2.65]}, "guest_hirshfeld_moment_muB": 1.17, "guest_bader_charge_e": 0.26, "largest_move_of_a_sheet_atom_A": 0.07, "cell_moment_muB": {"r²SCAN+rVV10": 1.0, "HSE06+rVV10": 1.0, "rev-vdW-DF2": 1.0, "RPBE": 1.0}, "work_function_of_the_upper_face_eV": 3.42, "energy_of_bending_the_sheet_alone_eV": 0.04}, "path": {"about": "From above to below, in r²SCAN+rVV10, without the finer mesh. Energies count from the landing from above, and the images' include the smearing's entropy.", "steps": [{"minimum_eV": 0.0, "height_A": 2.0, "nearest_neighbours_A": {"C": [2.02, 2.02]}}, {"hop": "climbed", "top_eV": 1.54, "images_height_A": [2.0, 1.94, 1.7, 0.9, 0.01, -1.02, -1.73, -1.88, -2.0], "images_eV": [0.0, 0.34, 1.54, 1.31, 1.07, 1.36, 1.54, 0.51, 0.0], "images_cell_moment_muB": [1.0, 1.0, 1.0, 1.3, 1.7, 1.2, 1.0, 1.0, 1.0], "its_dips_relaxed": [{"minimum_eV": 1.09, "height_A": 0.0, "nearest_neighbours_A": {"O": [2.31, 2.31]}}]}, {"minimum_eV": 0.0, "height_A": -2.0, "nearest_neighbours_A": {"C": [2.02, 2.02]}}], "higher_paths_tops_eV": [1.58]}, "structures": {"about": "Cartesian positions in Å, from r²SCAN+rVV10, of the guest and of 24 of the sheet's atoms about its way.", "cell": [[14.728, 0.0, 0.0], [-7.364, 12.755, 0.0], [0.0, 0.0, 14.0]], "empty": ["C -1.21 3.51 0.00", "O 0.00 2.83 0.00", "C -1.23 4.93 0.00", "C 2.43 -2.80 0.00", "O 2.45 -1.41 0.00", "O 2.45 1.41 0.00", "C 3.64 0.70 0.00", "C 1.21 3.51 0.00", "C 2.43 2.80 0.00", "C 0.00 5.66 0.00", "C 1.23 4.93 0.00", "C 3.64 -0.70 0.00", "C 4.89 1.40 0.00", "C 3.66 3.53 0.00", "C 4.90 2.83 0.00", "C -3.64 0.70 0.00", "C -2.43 -2.80 0.00", "C -1.21 -3.51 0.00", "C -3.64 -0.70 0.00", "O -2.45 -1.41 0.00", "O -2.45 1.41 0.00", "C -2.43 2.80 0.00", "O 0.00 -2.83 0.00", "C 1.21 -3.51 0.00"], "landing_from_above": ["Rh 1.93 3.33 2.09", "C -1.23 3.51 -0.01", "O -0.03 2.83 -0.07", "C -1.24 4.94 0.00", "C 2.43 -2.80 -0.02", "O 2.45 -1.41 -0.02", "O 2.46 1.39 -0.07", "C 3.65 0.69 -0.01", "C 1.17 3.50 0.22", "C 2.45 2.77 0.22", "C -0.01 5.66 0.01", "C 1.21 4.95 0.07", "C 3.65 -0.71 -0.01", "C 4.89 1.40 0.00", "C 3.68 3.53 0.07", "C 4.91 2.83 0.01", "C -3.64 0.71 -0.02", "C -2.43 -2.80 -0.01", "C -1.21 -3.51 -0.01", "C -3.64 -0.70 -0.01", "O -2.44 -1.41 -0.01", "O -2.45 1.42 -0.02", "C -2.44 2.81 -0.01", "O 0.00 -2.82 -0.02", "C 1.21 -3.50 -0.01"], "top_of_the_path": ["Rh 0.87 1.51 1.68", "C -1.23 3.51 -0.02", "O 0.00 2.82 -0.07", "C -1.23 4.93 0.00", "C 2.43 -2.81 0.00", "O 2.45 -1.41 -0.01", "O 2.44 1.41 -0.07", "C 3.65 0.69 -0.02", "C 1.22 3.52 -0.01", "C 2.44 2.81 -0.01", "C 0.00 5.66 0.00", "C 1.23 4.94 -0.01", "C 3.64 -0.71 -0.01", "C 4.89 1.40 0.00", "C 3.66 3.53 -0.01", "C 4.90 2.83 0.00", "C -3.65 0.70 0.00", "C -2.43 -2.80 0.01", "C -1.21 -3.50 0.01", "C -3.64 -0.70 0.00", "O -2.45 -1.41 0.01", "O -2.45 1.41 -0.01", "C -2.44 2.80 -0.01", "O 0.00 -2.82 0.01", "C 1.21 -3.51 0.00"]}, "run_times": ["relaxation with r²SCAN+rVV10 in our DFT code (2 atoms): 4 s on 8 vCPUs (AMD EPYC).", "starting structures, relaxed by the learned potential PET-MAD-S 1.6 (66 atoms): 47 s on 4 vCPUs (AMD EPYC).", "r²SCAN+rVV10 relaxations in our DFT code, with searches for lower electronic states, 9 runs (66 to 67 atoms): 65 to 455 s each on 16 vCPUs (AMD EPYC, Intel Xeon).", "a search for resting places and paths, by the learned potential PET-MAD-S 1.6 (67 atoms): 1,610 s on 8 vCPUs (AMD EPYC).", "r²SCAN+rVV10 climbing elastic band in our DFT code, with a search for lower electronic states at its top, 4 runs (67 atoms): 1,187 to 2,080 s each on 16 vCPUs (AMD EPYC, Intel Xeon).", "single points in our DFT code, with searches for lower electronic states, by r²SCAN+rVV10, rev-vdW-DF2, RPBE, 4 runs (1 to 67 atoms): 46 to 399 s each on 16 vCPUs (AMD EPYC, Intel Xeon).", "HSE06+rVV10 single point in our DFT code, started from r²SCAN+rVV10's, with searches for lower electronic states, 3 runs (1 to 67 atoms): 14 to 30 s each on one H200.", "HSE06+rVV10 single point in our DFT code, started from r²SCAN+rVV10's, with searches for lower electronic states (67 atoms): 659 s on 16 vCPUs (Intel Xeon).", "single points in our DFT code, with searches for lower electronic states, by r²SCAN+rVV10 (66 atoms): 91 s on 16 vCPUs (Intel Xeon).", "r²SCAN+rVV10 relaxation of the solid metal in our DFT code (1 atoms): 12 s on 8 vCPUs (AMD EPYC)."]}